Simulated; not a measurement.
{"formula": "CsAg3ZrSe4", "space_group": "P-43m", "property": "relaxed structure and formation energy", "method": {"name": "r²SCAN+rVV10", "program": "dft"}, "notes": ["A learned potential took the relaxation's first steps, and DFT finished it. No distortion of lower symmetry was looked for, except any that an order of spins or orbitals brings, so the crystal may be unstable against one.", "The hull is built from a list of measured and predicted phases of these elements, in the same method. Most of those were relaxed by a learned potential and then loosely by DFT, which in a few left the potential's cell as it was.", "In our tests the cohesive energies of 22 transition metals missed by 0.4 eV per atom on average, and a compound carries its elements' errors in proportion.", "The formation energy is relative to bcc Cs, fcc Ag, ω-Zr (lower in r²SCAN+rVV10 than its usual form) and trigonal Se.", "Our list of phases has no other structure of this formula, so none was compared.", "r²SCAN+rVV10 puts Cu's and Ag's filled d levels too high, so such a compound's gap is typically 0.6 to 1.1 eV too narrow, and can close."], "values": {"formation_energy_eV_per_atom": -0.77, "energy_above_hull_meV_per_atom": 134, "cohesive_energy_eV_per_atom": 3.78, "band_gap_eV": 1.41, "gap_is_direct": false, "least_direct_gap_eV": 2.13, "density_g_per_cm3": 4.93, "volume_Å3_per_atom": 32.33, "magnetic_order": "none", "dimensions_of_bonding": 3, "is_polar": false, "nearest_neighbours_Å": {"Zr–Se": 2.51, "Ag–Se": 2.77, "Cs–Se": 3.23}, "neighbours": {"Cs": "4 Se at 3.23 Å [CsSe₄ tetrahedron]", "Ag": "4 Se at 2.77 Å and 2 Zr at 3.31 Å [AgSe₄ tetrahedron, angles 95 to 117°]", "Zr": "4 Se at 2.51 Å and 6 Ag at 3.31 Å [ZrSe₄ tetrahedron]", "Se": "1 Zr at 2.51 Å, 3 Ag at 2.77 Å and 1 Cs at 3.23 Å"}, "lowest_mixture_of_other_formulas": [{"formula": "CsAgZrSe3", "space_group": "P2_1/m", "share_of_atoms": 0.667, "formation_energy_eV_per_atom": -1.294, "structure_is_from": "OQMD"}, {"formula": "Ag2Se", "space_group": "P2_12_12_1", "share_of_atoms": 0.333, "formation_energy_eV_per_atom": -0.125, "structure_is_from": "the Materials Project"}], "energy_above_that_mixture_meV_per_atom": 134}, "structure": {"cell": {"a": 6.627}, "sites": [["Cs", "1a", 0, 0, 0], ["Ag", "3c", 0, 0.5, 0.5], ["Zr", "1b", 0.5, 0.5, 0.5], ["Se", "4e", 0.2813, 0.2813, 0.2813]], "relaxed_in": "r²SCAN+rVV10", "before_relaxation": {"source": "a calculated one from the Open Quantum Materials Database", "space_group": "P-43m", "cell": {"a": 6.643}, "sites": [["Cs", "1a", 0, 0, 0], ["Ag", "3c", 0, 0.5, 0.5], ["Zr", "1b", 0.5, 0.5, 0.5], ["Se", "4e", 0.2802, 0.2802, 0.2802]]}}, "notes_on_the_results": {"notes": ["Through its 4 Se, Ag shares edges with 2 Zr, and corners with 8 Ag (Ag–Se–Ag 115°). Through its 4 Se, Zr shares edges with 6 Ag. That count leaves out Cs.", "No moments survive from a start with parallel spins.", "The band gap is indirect, from R to Γ. The least direct gap lies at Γ."], "on_the_method": {"known_error": "On compounds with a large volume per atom in our tests, it missed measured formation enthalpies by 0.06 eV per atom and volumes by 1.7% on average. Its competing phases and elements may have used any of our builds. Put on one zero, their energies agreed within 0.13 meV per atom in nine of ten, but about one magnetic run in fifty ended in another state."}}, "run_times": {"relaxation_and_ground_state": ["The learned potential PET-MAD, first guess at the structure, which DFT may not use (9 atoms): 11 s on 4 vCPUs (AMD EPYC).", "r²SCAN+rVV10 single point, 2 runs (9 atoms): 15 s (32 k-points, spin-polarised) and 17 s (128 k-points) on 4 vCPUs (Intel Xeon).", "r²SCAN+rVV10 relaxation (9 atoms, 32 k-points, 5 steps): 18 s on 4 vCPUs (Intel Xeon).", "r²SCAN+rVV10 single point with band energies, 2 runs (9 atoms, 32 k-points): 9 s (bands at 4 k-points) and 14 s (bands at 19 k-points) on 4 vCPUs (Intel Xeon).", "Together these used 5.6 vCPU-minutes."]}}